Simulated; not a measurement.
{"formula": "La5NiRe3O16", "space_group": "P-1", "property": "electric field gradients and quadrupole couplings", "method": {"name": "r²SCAN+U (U = 2.4 eV on Ni)", "program": "our DFT code", "known_error": "In our tests on 74 crystals, none a known magnet or with a U, 83 quadrupole couplings lay typically 10% from the measured ones, but small ones can be far off, and in four salts with nearly degenerate d orbitals Fe's Mössbauer splittings were mostly 1.6 to 3 times too large."}, "notes": ["The gradients are for atoms at rest. Vzz is the tensor's principal value of largest size. A coupling is the size of eQVzz/h, for the isotope's tabulated quadrupole moment Q (Stone, IAEA, INDC(NDS)-0833, 2021). A site's number counts its element's sites in the structure's order. The gradients are calculated with harder PAW data than usual, which can change the gradients at elements other than Re by about a tenth.", "Spin–orbit coupling is left out, which can move the gradients at and beside Re. In our tests it moved some heavy elements' by next to nothing, and Bi's in Bi₂Se₃ by over half.", "The gradient at Ni is less sure than the known error says. In our repeats of gradients over 0.3 × 10²¹ V/m² that passed our other checks, our DFT code's and VASP's sizes differed by over a quarter at 17 of 48 sites of Ni and 12 of 44 of Ir, against 4% of all others.", "The gradients are those of the magnetic state, whose order, uneven filling of the orbitals or slight distortion can give a site a gradient or an asymmetry that the structure's symmetry forbids. Where it makes a site's atoms differ, the largest is given. An NQR line leaves out the hyperfine field of that order, which would split it.", "The remaining notes are on the crystal's structure and ground state.", "The magnetic orders were compared without spin–orbit coupling, which is strong on Re, and can change which is lowest.", "r²SCAN+U can choose the wrong magnetic order, or give one to a crystal that really has none."], "caution": "Some of these results are doubtful; see the notes after them.", "values": {"sites": {"La1": {"Vzz_1e21_V_per_m2": 12.8, "asymmetry": 0.92, "isotope": "139La", "quadrupole_coupling_size_MHz": 64.0, "highest_NQR_line_MHz": 12.5}, "La2": {"Vzz_1e21_V_per_m2": -16.8, "asymmetry": 0.03, "isotope": "139La", "quadrupole_coupling_size_MHz": 83.5, "highest_NQR_line_MHz": 17.9}, "La3": {"Vzz_1e21_V_per_m2": -10.1, "asymmetry": 0.9, "isotope": "139La", "quadrupole_coupling_size_MHz": 50.6, "highest_NQR_line_MHz": 9.89}, "Ni": {"Vzz_1e21_V_per_m2": 2.61, "asymmetry": 0.08, "isotope": "61Ni", "quadrupole_coupling_size_MHz": 10.2, "highest_NQR_line_MHz": 5.12}, "Re1": {"Vzz_1e21_V_per_m2": 20.5, "asymmetry": 0.44, "Vzz_axis": "towards a neighbouring O", "isotope": "187Re", "quadrupole_coupling_size_MHz": 964, "highest_NQR_line_MHz": 279}, "Re2": {"Vzz_1e21_V_per_m2": 30.9, "asymmetry": 0.27, "Vzz_axis": "at 81° to its shortest bond (to O)", "isotope": "187Re", "quadrupole_coupling_size_MHz": 1450, "highest_NQR_line_MHz": 429}, "O1": {"Vzz_1e21_V_per_m2": -2.65, "asymmetry": 0.49, "isotope": "17O", "quadrupole_coupling_size_MHz": 1.64, "highest_NQR_line_MHz": 0.472}, "O2": {"Vzz_1e21_V_per_m2": 4.37, "asymmetry": 0.56, "isotope": "17O", "quadrupole_coupling_size_MHz": 2.71, "highest_NQR_line_MHz": 0.769}, "O3": {"Vzz_1e21_V_per_m2": 4.55, "asymmetry": 0.99, "isotope": "17O", "quadrupole_coupling_size_MHz": 2.82, "highest_NQR_line_MHz": 0.746}, "O4": {"Vzz_1e21_V_per_m2": 4.23, "asymmetry": 0.95, "isotope": "17O", "quadrupole_coupling_size_MHz": 2.62, "highest_NQR_line_MHz": 0.698}, "O5": {"Vzz_1e21_V_per_m2": 5.97, "asymmetry": 0.18, "isotope": "17O", "quadrupole_coupling_size_MHz": 3.69, "highest_NQR_line_MHz": 1.1}, "O6": {"Vzz_1e21_V_per_m2": -4.27, "asymmetry": 0.97, "isotope": "17O", "quadrupole_coupling_size_MHz": 2.64, "highest_NQR_line_MHz": 0.702}, "O7": {"Vzz_1e21_V_per_m2": -5.96, "asymmetry": 0.22, "isotope": "17O", "quadrupole_coupling_size_MHz": 3.69, "highest_NQR_line_MHz": 1.1}, "O8": {"Vzz_1e21_V_per_m2": 6.88, "asymmetry": 0.25, "isotope": "17O", "quadrupole_coupling_size_MHz": 4.26, "highest_NQR_line_MHz": 1.26}}}, "structure": {"cell": {"a": 5.635, "b": 5.637, "c": 10.166, "alpha": 93.51, "beta": 93.25, "gamma": 90.83}, "sites": [["La", "1a", 0, 0, 0], ["La", "2i", 0.033, 0.5051, 0.7032], ["La", "2i", 0.4868, 0.9745, 0.3038], ["Ni", "1h", 0.5, 0.5, 0.5], ["Re", "1b", 0, 0, 0.5], ["Re", "2i", 0.444, 0.4436, 0.1048], ["O", "2i", 0.0696, 0.0725, 0.6851], ["O", "2i", 0.1846, 0.286, 0.4663], ["O", "2i", 0.2251, 0.2208, 0.1752], ["O", "2i", 0.2285, 0.6953, 0.134], ["O", "2i", 0.3012, 0.8073, 0.4987], ["O", "2i", 0.2973, 0.7641, 0.8654], ["O", "2i", 0.3104, 0.3046, 0.9348], ["O", "2i", 0.4571, 0.4559, 0.6986]], "relaxed_in": "r²SCAN+U (U = 2.4 eV on Ni)", "starting_structure": "a measured one from the Crystallography Open Database"}, "ground_state": {"method": "r²SCAN+U", "program": "our DFT code", "energy_above_hull_meV_per_atom": 16, "magnetic_order": "ferrimagnetic"}, "notes_on_the_results": {"notes": ["By Löwdin's projections, Re1's d orbitals hold 4.83 electrons, and dxy + dx²−y² − (dxz + dyz)/2 − dz² is +0.27, with z along the axis of Vzz; Re2's d orbitals hold 4.87 electrons, and dxy + dx²−y² − (dxz + dyz)/2 − dz² is +0.30, with z along the axis of Vzz. These counts move charge from anions to cations, so they compare only between sites with like neighbours, and to about 0.03 electron. A positive imbalance makes Vzz more positive, but uneven p orbitals, which aren't counted, often outweigh it.", "Where the asymmetry is near 1, Vzz's sign and axis say little.", "The remaining notes are on the crystal's structure and ground state.", "The electrons with a U may settle in several states, and this is the lowest that a search found in this cell.", "The crystal has moments on Re, which has no U, and in our tests on such compounds the gap in r²SCAN+U was typically a third of HSE06's."]}, "run_times": {"this_property": ["Our DFT code, r²SCAN+U single point with electric field gradients (25 atoms, 128 k-points, spin-polarised, 800 eV cutoff): 3.1 min on 16 vCPUs (AMD EPYC).", "Our DFT code, r²SCAN+U single point (25 atoms, 128 k-points, spin-polarised): 87 s on 16 vCPUs (AMD EPYC).", "Together these used 73 vCPU-minutes."]}}